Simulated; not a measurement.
{"formula": "Mn5Sn7", "space_group": "I4mm", "property": "surface energy and work function", "of": {"face": "(1 0 1)", "terminations": ["half a plane of Sn, with Sn at 0.80 Å beneath it as cut", "half a plane of Sn, with Mn at 1.32 Å beneath it as cut"]}, "method": {"name": "r²SCAN on a slab", "program": "dft", "known_error": "In our r²SCAN tests on four faces of Fe and Ni, work functions were 0.25 to 1.0 eV too low, and Fe's mean surface energy matched measurement; other magnets' are untested."}, "notes": ["The slab was started in the crystal's magnetic order, and no other was tried at the face.", "The surface stress is rough: in our test on one face of a metal, it went from 0.8 to 1.9 N/m with the mesh and the thickness.", "The moments are sizes, for each element's outermost atoms, however deep those lie. Each is within a sphere whose radius is about 0.4 of its atom's shortest bond, so a change in that bond at the face changes the value by that alone.", "The cut leaves half of one plane on each side, and a face that ends in a whole plane can have very different values.", "The cut breaks 16.6 Mn–Sn (2.66 to 2.94 Å) and 10.4 Sn–Sn (3.17 to 3.42 Å) bonds per nm², for the two new faces together.", "The slab's two sides differ, so its energy and stress are their means, and any pair of numbers is in the order of the terminations.", "The slab is bare and stoichiometric. A learned potential (PET-OMat) chose its cut and starting positions, from which r²SCAN relaxed it, with its middle held. A reconstruction may have been missed, and no other thickness was tried.", "The values leave out spin–orbit coupling.", "The remaining notes are on the crystal's structure and ground state.", "r²SCAN puts grey tin, the reference for Sn, about 0.1 eV per atom too far below white tin, the metal (against the real difference in Mehl et al., arXiv:2010.07168). So a metal's formation energy can be about 0.1 eV too high for each Sn atom, as our fit to measured intermetallics also finds, with a wide scatter. That changes its energy above the hull only where elemental Sn is a competing phase.", "A non-collinear magnetic order, of which none was calculated, may be lower.", "r²SCAN can give a metal moments that are too large, or that the real one lacks, and can choose the wrong order.", "r²SCAN's large moments on Mn made several metals' volumes over 5% too large in our tests."], "caution": "The crystal's structure or ground state is in some doubt; see the notes after the results.", "values": {"mean_surface_energy_J_per_m2": 0.71, "work_function_eV": [4.41, 4.38], "mean_tensile_surface_stress_averaged_over_directions_N_per_m": 0.8, "outer_atoms_move_out_from_slab_middle_A": [{"Sn": -0.01}, {"Sn": -0.04}], "moment_within_spheres_of_topmost_atoms_μB": [{"Mn": {"least": 3.87, "greatest": 4.19}}, {"Mn": {"least": 3.67, "greatest": 4.07}}], "their_moment_within_spheres_in_the_crystal_μB": [{"Mn": 3.65}, {"Mn": 3.32}]}, "structure": {"cell": {"a": 8.767, "c": 6.633}, "sites": [["Mn", "2a", 0, 0, 0], ["Mn", "8d", 0.2267, 0, 0.2991], ["Sn", "2a", 0, 0, 0.5994], ["Sn", "4b", 0, 0.5, 0.043], ["Sn", "8c", 0.2157, 0.2157, 0.9664]], "relaxed_in": "r²SCAN", "starting_structure": "a calculated one from the Alexandria database", "slab": {"atoms": 48, "thickness_A": 10.6, "surface_cell": {"a": 8.77, "b": 10.99, "gamma": 90.0}}}, "ground_state": {"method": "r²SCAN", "program": "dft", "energy_above_hull_meV_per_atom": 79, "magnetic_order": "ferrimagnetic", "kind_of_order_is_decided_in_this_method": false}, "notes_on_the_results": {"notes": ["Another cut of this face gives 0.73 J/m², as the mean of its two sides.", "The remaining notes are on the crystal's structure and ground state.", "The magnetic order is undecided, since the lowest states are too close to rank with confidence."]}, "run_times": {"this_property": ["The learned potential PET-OMat, first guess at the structure, which DFT may not use (12 atoms): 12 s on 4 vCPUs (AMD EPYC).", "The learned potential PET-OMat, screening and relaxations of candidate slabs, 4 runs (at most 96 atoms): from 55 s (1 face) to 3.4 min (12 faces) on 16 vCPUs, summing to 6.5 min.", "r²SCAN relaxation in a fixed cell, 5 runs (spin-polarised, cell with vacuum): from 64 s (24 atoms, 36 k-points, 5 steps) to 15 min (72 atoms, 15 k-points, 10 steps) on 16 vCPUs, summing to 34 min.", "r²SCAN single point, 7 runs (spin-polarised): from 62 s (24 atoms, 64 k-points, cell with vacuum) to 8.3 min (48 atoms, 35 k-points, cell with vacuum) on 16 vCPUs, summing to 29 min.", "r²SCAN single point (12 atoms, 832 k-points, spin-polarised): 5.1 min on 4 vCPUs (Intel Xeon 6975P-C).", "r²SCAN single point, 3 runs (spin-polarised): from 2.6 min (12 atoms, 945 k-points) to 3.5 min (24 atoms, 495 k-points) on 16 vCPUs (AMD EPYC), summing to 9.5 min.", "r²SCAN single point (36 atoms, 63 k-points, spin-polarised, cell with vacuum): 8 s on one H100 GPU.", "r²SCAN relaxation in a fixed cell (36 atoms, 30 k-points, spin-polarised, cell with vacuum, 7 steps): 10 s on one H100 GPU.", "Together these used 21 vCPU-hours and 19 s of an H100.", "These runs were for 6 cuts of its faces together."]}}